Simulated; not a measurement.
{"step": "cyclo[C(CH3)(NCH3)N(CH3)SiH2]* → SiH2C(CH3)(NCH3)2*", "face": "NiSi(010)", "about": "Part of a network of reactions for the thermal atomic layer deposition of NiSi on itself. The slab was cut from the crystal at rev-vdW-DF2's lattice (a = 5.156, b = 3.364, c = 5.600 Å), and is 6.7 Å thick, with its lowest 40% of atoms held and Ni and Si outermost. In rev-vdW-DF2 its surface energy is 16% above that of the lowest face that was tried, (111), at chemical potentials midway between those of the film's equilibria with its two neighbouring solids. In rev-vdW-DF2's tests of this slab with Cl, CO and an adatom, a finer k-mesh than the energies' moved an energy of adsorption by up to 0.01 eV (0.9%), a wider cell (where the site was the same) by 0.05 eV (3.9%), and more held layers by 0.03 eV (2.3%), where the percentages are of those energies' mean size. Large adsorbates in the wide cell also shift the top atoms sideways, by up to 0.5 Å, which those tests don't cover. ", "method": "Plane-wave PAW DFT in our DFT code. rev-vdW-DF2 made the structures and vibrations, from starts that learned potentials proposed, and r²SCAN+rVV10, optB88-vdW and RPBE are single points on those structures. optB88-vdW is close kin to rev-vdW-DF2, so their agreement shows little, and RPBE has no dispersion, so it binds large fragments too weakly. A star marks what is adsorbed. Each fragment is alone in its cell on a clean face, where a film that grows is crowded and rough. Energies are electronic, with no zero-point energy unless they say so. The slab is Ni40Si40, with its lowest 32 atoms held, in a cell of 1.16 nm² by 25 Å, with a dipole correction. Its k-mesh is 2×2 shifted for structures and 3×3 shifted for energies, which are extrapolated from a Gaussian smearing of 0.2 eV. Each energy had a search for lower electronic states. rev-vdW-DF2's also tested for a magnet, and the other methods have spin only where it found one. Wavenumbers are with the slab held still, so by the reduced mass the stretch of a bond to one of its atoms is too low, by up to about half where that atom is much the lighter. Reactants and products are each at their lowest found, and apart, from runs that aren't among those timed here. Atoms count as bonded within 1.22 times the sum of their covalent radii plus 0.1 Å, and hollows of different stacking aren't told apart.", "search": "The learned potential PET-MAD began 18 scans and 40 guesses with the bonds half made, and refined the lowest, which it also tried at 24 other places. Another learned potential climbed from 32 copies of the lowest tops. A second search began from a low pose of cyclo[C(CH3)(NCH3)N(CH3)SiH2]* that DFT had relaxed. DFT tried 2 of the lowest paths, and a lower one may exist. Moves between sites and conformers are taken to be faster than the step. One calculator jumped between all these structures, which is the likely cause of any warning on its trajectory's energy.", "known_errors": ["Against 15 barriers of small molecules on Ru, Rh, Ir and NiAl, derived from measurements (three are those of functionals that match molecular beams, one of them RPBE), the mean absolute error was 0.41 eV (46% of the mean size) in rev-vdW-DF2, 0.50 (55%) in r²SCAN+rVV10, 0.35 (39%) in optB88-vdW and 0.16 (18%) in RPBE. On average rev-vdW-DF2 put the 7 from the gas 0.56 eV (77%) too low, the 5 splittings on the surface 0.29 eV (31%) too low and the 3 recombinations 0.28 eV (22%) too high. In rev-vdW-DF2, 29 differences between them of over 0.2 eV (0.87 on average) were 58% off, and 86% had the right sign. So rev-vdW-DF2 missed our pass mark (0.2 eV and 25%, with differences under 50% off and 85% right in sign). RPBE met it. Trends between faces are barely tested. No measured case had a halogen, a precursor or a large ligand, or was on Mo or a silicide.", "A random 162 steps were searched again on PET-MAD alone, about three times as hard and from another seed. In rev-vdW-DF2 its top was over 0.1 eV lower (about 14% of a typical barrier) in 24, and that much higher in 11. Only 10 of the lower ones were converged saddles that lead to the products, and those were at most 0.5 eV lower.", "As a test of the program alone, VASP made r²SCAN+rVV10 single points on the same structures for 1099 steps of smaller fragments without spin. Its barriers differed from our DFT code's by a mean 0.004 eV (0.6% of their mean size), and by at most 0.03."], "outcome": "On the lowest proposed path DFT couldn't converge this step's saddle, so the barrier is only an estimate, which may be too high or too low. The top is no stationary point: DFT relaxed it with its reacting coordinates held where PET-MAD's path was highest, and with springs on any other bond within the adsorbate that was about to part. ", "reaction_energy_eV": {"rev-vdW-DF2": -0.73, "r²SCAN+rVV10": -0.83, "optB88-vdW": -0.77, "RPBE": -0.65, "range": "0.18 eV, 24% of their mean size (0.10 eV without RPBE)", "signs": "agree"}, "in_rev-vdW-DF2": {"apart": {"cyclo[C(CH3)(NCH3)N(CH3)SiH2]*": "N to 2 Si; C to 1 Ni; Si to 2 Ni; H to 1 Ni", "SiH2C(CH3)(NCH3)2*": "N to 1 Si (×2); Si to 2 Ni; H to 1 Ni"}, "at_the_top": {"bonds_to_the_slab_Å": {"N5–Si(s)": [1.77], "Si11–Ni(s)": [2.3], "Si11–Si(s)": [2.39], "H13–Ni(s)": [1.62], "N14–Si(s)": [1.8]}, "own_bonds_Å": {"C1–N5": 1.47, "N5–C6": 1.45, "C6–C7": 1.53, "C6–Si11": 1.91, "Si11–H12": 1.5, "Si11–H13": 1.67, "C6–N14": 1.54, "Si11–N14": 2.22, "N14–C15": 1.48}, "bader_charge_e": -1.29, "bader_charges_e": {"C1": 0.31, "N5": -1.39, "C6": -0.02, "C7": 0.03, "Si11": 1.91, "N14": -1.4, "C15": 0.31}, "work_function_eV": {"clean": 5.01, "with_it": 4.12}, "d_band_centre_of_the_bonded_atoms_when_clean_eV": -1.77, "largest_move_of_a_slab_atom_Å": 0.37, "wavenumbers_cm-1": "137i 54 89 130 134 161 195 216 229 249 287 306 334 351 433 446 455 488 549 586 708 722 815 890 998 1004 1038 1060 1080 1082 1118 1144 1187 1225 1352 1387 1393 1412 1418 1429 1440 1450 1464 1470 2117 2863 2906 2953 2957 2969 2985 2990 3019 3049", "structure_Å": "C1 0.00 0.00 2.44; H2 -0.33 0.15 3.47; H3 -0.17 0.95 1.91; H4 1.09 -0.19 2.42; N5 -0.76 -1.07 1.77; C6 -0.59 -2.39 2.35; C7 -0.57 -2.30 3.88; H8 -0.56 -3.29 4.35; H9 -1.50 -1.80 4.20; H10 0.29 -1.74 4.27; Si11 -1.44 -4.02 1.86; H12 -1.44 -4.81 3.13; H13 -3.10 -3.94 1.72; N14 0.61 -3.18 1.80; C15 1.68 -3.59 2.74; H16 2.17 -2.72 3.21; H17 2.45 -4.14 2.17; H18 1.29 -4.26 3.51; Si(s) -1.37 -0.65 0.16; Si(s) -1.24 -5.60 0.08; Ni(s) -2.93 -3.90 0.11; Si(s) 1.06 -3.00 0.07"}}, "run_times": ["a search for a fragment's poses with the learned potential PET-MAD (98 atoms): 1,138 s on 16 vCPUs (Intel Xeon).", "a search for a step's saddles with the learned potential PET-MAD, 2 runs (98 atoms): 1,991 to 4,203 s each on 16 vCPUs (AMD EPYC).", "rev-vdW-DF2 search for a saddle and its ends in our DFT code, with the learned potential PET-MAD choosing the steps, 4 runs (98 atoms): 692 to 2,282 s each on 16 vCPUs (AMD EPYC, Intel Xeon).", "rev-vdW-DF2 relaxation of a slab in our DFT code (80 atoms): 40 s on 16 vCPUs (Intel Xeon).", "rev-vdW-DF2 single point on a slab in our DFT code, with a search for lower electronic states, 3 runs (80 to 98 atoms): 38 to 566 s each on 16 vCPUs (Intel Xeon).", "r²SCAN+rVV10 single point on a slab in our DFT code, with a search for lower electronic states, 2 runs (80 to 98 atoms): 164 to 477 s each on 16 vCPUs (AMD EPYC, Intel Xeon).", "optB88-vdW single point on a slab in our DFT code, with a search for lower electronic states, 2 runs (80 to 98 atoms): 35 to 60 s each on 16 vCPUs (AMD EPYC, Intel Xeon).", "RPBE single point on a slab in our DFT code, with a search for lower electronic states, 2 runs (80 to 98 atoms): 28 to 225 s each on 16 vCPUs (AMD EPYC, Intel Xeon).", "searches for saddles and their ends with a learned potential, and not DFT (98 atoms): 23 s on one shared H100.", "rev-vdW-DF2 relaxation of a held top in our DFT code, with the learned potential PET-MAD choosing the steps (98 atoms): 188 s on 16 vCPUs (Intel Xeon).", "rev-vdW-DF2 force constants of an adsorbate by finite differences in our DFT code, 3 runs (98 atoms): 523 to 847 s each on 16 vCPUs (AMD EPYC, Intel Xeon)."]}